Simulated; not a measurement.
{"formula": "NpV2PoO8", "space_group": "Imm2", "property": "refractive index and optical absorption", "method": {"name": "r²SCAN by independent particles, moved to HSE06's gap, without excitons, local fields, phonons or spin–orbit coupling", "program": "dft"}, "notes": ["Optical spectrum by independent particles, in the DFT code with r²SCAN, without excitons, local fields, phonons or spin–orbit coupling. Every transition is moved up by 0.39 eV, which makes the least direct gap 0.52 eV, as in HSE06. That is also its band gap.", "HSE06 can hold up moments and open a false gap in a compound that is really a metal, as many with one d electron or a mixed valence are.", "The remaining notes are on the crystal's structure and ground state.", "One compound that might be among its lowest competing phases, V₂Po₄O₉ (structure by analogy, space group Pnma, with 120 atoms in its primitive cell), went uncalculated, so the energy above the hull may be too low.", "Nearly all the compounds of Po from which the hull is built are copies of like elements' compounds, so a missing competing phase is likelier than usual.", "A partly filled 5f shell has several states in r²SCAN, and a calculation can end in one that is up to 0.1 eV per atom above the lowest, with another gap and another ranking of the magnetic orders. An order of the 5f electrons can distort a crystal far more here than it really does: in our tests it strained a cubic one by 3.5%.", "The ground state's moments on neptunium are the spins alone, without the orbital moments that spin–orbit coupling brings. The real moments on neptunium, and their order, may be quite different, or they may vanish.", "r²SCAN puts the filled 5f levels of neptunium too high and the empty ones too low, so the real gap may be much wider than r²SCAN's, as it was by 1.5 to 2 eV in our tests of three dioxides.", "r²SCAN can choose the wrong magnetic order, or give one to a crystal that really has none."], "caution": "Some of these results are doubtful; see the notes after them.", "structure": {"cell": {"a": 7.199, "b": 7.225, "c": 6.499}, "sites": [["Np", "2a", 0, 0, 0], ["V", "2a", 0, 0, 0.4987], ["V", "2b", 0, 0.5, 0.7368], ["Po", "2b", 0, 0.5, 0.2176], ["O", "4c", 0.1843, 0, 0.6783], ["O", "4c", 0.3084, 0, 0.0817], ["O", "4d", 0, 0.1817, 0.3294], ["O", "4d", 0, 0.3265, 0.9505]], "relaxed_in": "r²SCAN", "starting_structure": "a calculated one, made by putting other elements into a structure from the Materials Project or the Crystallography Open Database, with its cell estimated from like compounds, by learned potentials and a fit to DFT's volumes"}, "values": {"refractive_index_at_589_nm": null, "onset_of_direct_absorption_at_1_per_μm_eV": null}, "ground_state": {"method": "r²SCAN", "program": "dft", "energy_above_hull_meV_per_atom": 74, "magnetic_order": "ferromagnetic", "kind_of_order_is_decided_in_this_method": false}, "notes_on_the_results": {"notes": ["The unshifted direct gap is under 0.15 eV. The dipoles grow as one over that gap, and a shift doesn't shrink them, so the absorption near the edge can be far too high. So none of the figures in these notes is given as a value.", "The transition across r²SCAN's least direct gap, at Γ, is forbidden or nearly so: its Kane energy 2|p|²/m is under 0.01 eV. No transition at that point up to 3.0 eV higher has a mean Kane energy of 1 eV.", "Averaged over polarisations, absorption reaches 1 per μm (10⁴ cm⁻¹) at 0.59 eV, which is 0.08 eV above the band gap of 0.52 eV, and 10 per μm at 0.76 eV. At 589 nm (2.10 eV) it is 12 per μm.", "Some polarisation reaches 1 per μm at 0.58 eV, and at 0.67 eV all of them do, a spread of 0.09 eV. By axis, it is first reached at 0.67 eV along a, 0.67 eV along b and 0.58 eV along c.", "Up to 8 eV, the mean ε₂, smoothed by 0.1 eV, has peaks of 11 at 0.9 eV, 1.8 at 2.6 eV and 8.1 at 7.1 eV.", "With the ions held, the mean permittivity is 10.71 in the static limit, for a long-wave index of 3.27 and a birefringence of 1.527. At 589 nm the mean refractive index is 1.95 (1.63 along a, 2.16 along b and 2.04 along c), with a birefringence of 0.528. That photon's energy lies above the direct gap, so the index there is the real part of a complex one, and can change fast with the wavelength. The mean index rises by 0.1319 from 656 to 486 nm, for an Abbe number of 7.1, which doesn't count, since the crystal absorbs at or near those wavelengths.", "Sunlight (AM1.5G) offers 66.3 mA/cm² above the band gap of 0.52 eV, of which a film 500 nm thick on a mirror, with no reflection at its front, absorbs 63.0. With only the radiative loss of a perfect absorber with that gap, the film's efficiency would be 14.8%.", "The shift exceeds the gap that it corrects, so the strength of the absorption near the edge is uncertain. In a magnet one shift for all transitions is crude, and those within an ion's own shell, which colour many such crystals, are missing. With Np and Po, spin–orbit coupling could lower the edge by anything from almost nothing to about 1.2 eV, and no value from this spectrum is corrected for that. If p, d or f levels of Np and Po form a band edge, spin–orbit coupling mixes them, which can brighten a weak or forbidden transition, though not one that parity forbids, and can shrink the spread between polarisations. r²SCAN misplaces the f levels of Np, so the transitions from or to them are unreliable.", "The remaining notes are on the crystal's structure and ground state.", "The crystal's relaxation began in space group I-4m2 with 12 atoms in the primitive cell, and didn't keep that symmetry.", "The magnetic order is undecided, since the lowest states are too close to rank with confidence."], "on_the_method": {"known_error": "Our tests don't cover a spectrum that fails its checks."}}, "run_times": {"this_property": ["HSE06 single point with band energies, 3 runs (12 atoms, 45 k-points, spin-polarised): from 32 min (bands at 6 k-points) to 70 min (bands at 5 k-points) on 16 vCPUs, summing to 2.4 h.", "PBEsol+U single point, 2 runs (12 atoms, 16 k-points, spin-polarised): 16 to 18 s each on 4 vCPUs (Intel Xeon).", "PBEsol+U search for the lowest filling of the orbitals (12 atoms, 16 k-points, spin-polarised, light settings): 27 s on 4 vCPUs (Intel Xeon).", "r²SCAN single point with independent-particle optics, 2 runs (12 atoms, 500 k-points, spin-polarised): 1.8 min (1 k-point for the optics, 37 empty bands) and 4.0 min (59 empty bands, k·p interpolation between the k-points) on 16 vCPUs.", "Together these used 39 vCPU-hours."]}}